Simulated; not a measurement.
{"formula": "SmOF", "space_group": "R-3m", "property": "point defect", "of": {"defect": "interstitial F"}, "method": {"name": "r²SCAN supercell at one k-point, searched from several starting structures in PBEsol, corrected for its size, and set against HSE06's band edges", "program": "VASP 6.6.1, with our DFT code for the band edges and the permittivity, and pydefect 0.10.1 for the correction"}, "notes": ["Charges from +1 to −1 were calculated, in a supercell of 66 atoms whose images lie 10.3 Å apart. There, at one mean-value k-point, away from Γ, VASP relaxed nine defect structures with PBEsol, and then, with r²SCAN, the best at each charge that the defect held. A relaxation stops, often at its first step in the second functional, once it is predicted to gain under 4 meV more in the first or 8 meV in the second, and that gain is counted. One that runs out of steps may have up to 50 meV left. The size correction (after Kumagai and Oba) uses a static permittivity of 11.7 to 12.7 by axis.", "Aligned by the mean electrostatic potential, HSE06's valence-band top lies 0.71 eV below r²SCAN's, and its conduction-band bottom 0.40 eV above r²SCAN's, whose gap is 5.13 eV with the supercell's settings. The 4f electrons of Sm are held in the core, so any band edge, level or trapping that they would bring is left out. Unless it is said below, a deep level stays put while those edges move, so its depth changes by that edge's shift.", "The remaining notes are on the crystal's structure and ground state.", "Sm is calculated as trivalent, with its 4f electrons held in the core, so their moment and levels are left out. Its PAW file is pslibrary's, regenerated with an added f projector that was set by agreement with VASP.", "Sm's empty 4f level may really lie below the conduction band, and narrow the gap.", "The gap in r²SCAN is usually too narrow, unless a real 4f level lies inside it."], "caution": "Some of these results are doubtful; see the notes after them.", "values": {"host_band_gap_eV": 6.24, "stable_charges": null, "transition_levels": [{"charges": "+1/-1", "above_valence_band_eV": 1.4, "below_conduction_band_eV": 4.84}], "formation_energy_with_fermi_level_at_valence_band_top_eV": {"+1": 0.46, "-1": 3.26}, "formation_energy_with_fermi_level_in_mid_gap_eV": 0.14, "growth_for_these_energies": {"favours_the_defect": "most", "chemical_potentials_from_elements_at_0_K_eV": {"F": -3.29}, "in_equilibrium_with": ["O₂ gas at 1000 K and 1 bar", "solid SmF₃ from the Materials Project"]}, "opposite_growth": {"chemical_potentials_from_elements_at_0_K_eV": {"F": -6.26}, "in_equilibrium_with": ["elemental Sm", "solid Sm₂O₃ from the Materials Project"], "adds_to_formation_energy_eV": 2.96}}, "structure": {"cell": {"a": 3.898, "c": 19.401}, "sites": [["Sm", "6c", 0, 0, 0.2419], ["O", "6c", 0, 0, 0.1215], ["F", "6c", 0, 0, 0.3697]], "relaxed_in": "r²SCAN", "starting_structure": "a calculated one from the Materials Project"}, "ground_state": {"method": "r²SCAN", "program": "our DFT code", "energy_above_hull_meV_per_atom": 0, "magnetic_order_without_4f_moments": "none"}, "notes_on_the_results": {"notes": ["The level (+1/−1) takes more than one electron at once (negative U), and there the charge 0 lies 0.19 eV higher with its hole self-trapped (and its self-interaction taken out).", "At a charge of −1, it has 6 O at 2.53 Å, 2 F at 2.57 to 2.61 Å and 6 Sm at 2.59 to 2.62 Å. At a charge of +1, it has 4 Sm at 2.43 to 2.56 Å, 3 O at 2.65 to 2.81 Å and 3 F at 2.69 Å, and one O atom has moved 2.7 Å away from it.", "The competing phases have Sm only as trivalent, so a real phase with another valence could raise the defect's least cost. From its element at 0 K, whatever else that would form, it costs 3.29 eV less.", "The following capture's numbers are only for information, and aren't settled, since one of its two states is never stable. At a charge of 0 the defect can capture an electron from the conduction-band bottom, which frees 5.03 eV. The atoms then move, by 3.3 amu^½ Å in mass-weighted distance, and give 1.51 eV to phonons, so the emission peaks at 3.52 eV. Of that relaxation, 0.41 eV is the correction for the cell's size, mostly for the ions' polarisation beyond it. The motion and its forces are only those within the cell. By the forces that set off that motion, the phonons' mean energy is 47 meV, and so the Huang–Rhys factor is 32. That makes the band 0.63 eV wide at half its height in the cold, and 0.74 eV at 300 K. The two states' parabolas cross 2.0 eV up, which is the classical barrier to capture without light. Any error in HSE06's gap passes into these energies. This capture is at the level (0/−1), 1.21 eV above the valence-band top and 5.03 eV below the conduction-band bottom. That isn't among the levels above, since the state at a charge of 0 misses being stable by 0.19 eV where it comes nearest. In that state the hole traps itself. It is shared by two O, which close from 2.80 to 2.41 Å and hold 44% and 38% of its orbital.", "A separate search, for the crystal's doping limits, found this defect lower, with a formation energy at the valence-band top of −0.38 eV at a charge of +2. So which charges are stable isn't settled, nor is any level or energy that this undercuts.", "These numbers aren't settled, and are only for information. The charges that came out stable are +1 and −1.", "With the Fermi level at the valence-band top, the formation energy is 2.05 eV at a charge of 0. By these runs that charge is never stable.", "F₂ and O₂ are taken as no richer than at 1000 K and 1 bar, and all else is at 0 K. With the Fermi level less than 2.98 eV below the conduction-band bottom its energy is below zero, so it would form until it had pushed the Fermi level back.", "Only its likeliest places were calculated, so a lower one may have been missed. At a charge of +1 it has pushed one O so far that it may have taken that atom's site, and left that atom as the interstitial. The two may then cost less apart. Only the nearest neighbours are listed, so longer bonds may be left out. HSE06 often makes so wide a gap too narrow, by a few tenths of an eV or, in the widest, by over 2 eV, so levels may lie further from one edge or both than is given, and one just inside the true gap may be missed. The edges' error also passes into the formation energies of charged states, and of those with a shallow or localised carrier."], "on_the_method": {"known_error": "This sort of defect wasn't checked systematically, but donors' levels deeper than 0.1 eV were 0.4 eV from measured ones on average, and anion vacancies' 0.6 eV; formation energies were 0.5 eV off for Schottky and Frenkel pairs, nearly all in halides, and a like calculation of neutral oxygen vacancies was 0.8 eV off."}}, "run_times": {"this_property": ["Our DFT code, r²SCAN single point (6 atoms, 108 k-points): 3 s on 4 vCPUs (Intel Xeon 6975P-C).", "Our DFT code, HSE06 single point with band energies (6 atoms, 64 k-points, bands at 2 k-points): 18 s on 16 vCPUs (Intel Xeon).", "Our DFT code, r²SCAN single point with band energies (6 atoms, 256 k-points, bands at 4 k-points): 9 s on 4 vCPUs (Intel Xeon Platinum 8259CL).", "Our DFT code, r²SCAN DFPT Γ-point phonons, permittivity and Born charges with their ground state (6 atoms, 108 k-points): 70 s on 4 vCPUs (AMD EPYC).", "pydefect, finite-size charge corrections, 19 runs: 2 to 3 s each on 4 vCPUs (AMD EPYC), summing to 39 s.", "Its runs, timed or not, include those on the perfect crystal, and any on an element, but not those behind its hull of competing phases."]}}